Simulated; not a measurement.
{"formula": "PtAu2Zn3", "space_group": "C2/c", "property": "optical response and colour of a metal", "method": {"name": "r²SCAN", "program": "dft", "known_error": "In our tests on 21 metals, its reflectance near 633 nm missed the measured one by 4 percentage points in the median, but by 19 to 28 in copper, TiN and AuAl₂, and in an earlier test by 38 in VN."}, "notes": ["The spectrum is that of independent particles, without local fields or spin–orbit coupling. The free electrons' damping isn't calculated, but taken as 0.1 eV. The transitions between bands are smeared by 0.1 eV, and their lifetimes, which would smooth peaks and dips, are left out.", "A reflectance is a flat surface's at normal incidence, and the colour is that of its mirror reflection in daylight. They and ε are means over polarisations. The film is free-standing and has that mean ε, and the sunlight is AM1.5G. The sphere is far smaller than the wavelength, and a value for a range is a mean over photon energy.", "r²SCAN puts the filled d bands of Au too high, so any transitions from them begin too low, in a true metal by some tenths of an eV.", "The lowest plasmon is taken as the first energy at which ε₁ rises through zero with an ε₂ under 2, or under 5 if that zero is sharp."], "structure": {"cell": {"a": 13.826, "b": 5.33, "c": 5.013, "beta": 97.34}, "sites": [["Pt", "4e", 0, 0.141, 0.25], ["Au", "8f", 0.1707, 0.3779, 0.0983], ["Zn", "4e", 0, 0.6381, 0.25], ["Zn", "8f", 0.1571, 0.1176, 0.5881]], "relaxed_in": "r²SCAN", "starting_structure": "a calculated one from the Alexandria database"}, "values": {"unscreened_plasma_energy_of_free_electrons_eV": 6.78, "least_unscreened_plasma_energy_over_polarisations_eV": 6.08, "polarisation_of_plasmon_and_onset": "in the direction in which the crystal conducts best", "lowest_plasmon_eV": null, "interband_onset_eV": null, "reflectance_percent": {"450 nm": 49, "550 nm": 64, "633 nm": 62, "650 nm": 62}, "permittivity_at_633_nm": {"ε1": -5.7, "ε2": 18}, "interband_ε2": {"0.5 eV": 56, "0.75 eV": 26, "1 eV": 21, "1.25 eV": 16, "1.5 eV": 11, "2 eV": 18, "3 eV": 12, "5 eV": 5.7}, "plasmonic_quality_−ε1/ε2_at_633_nm": 0.32, "colour_CIELAB": {"L*": 83, "a*": -3, "b*": 11, "C*": 11}, "sunlight_absorbed_by_an_opaque_piece_percent": 31, "daylight_through_a_10_nm_film_percent": 28, "width_of_hyperbolic_range_eV": 0.0, "absorption_of_a_small_sphere_in_water_um2_per_um3": {"400 to 700 nm": 20, "700 to 1350 nm": 4.9}, "mean_interband_ε2_from_800_to_2500_nm": 23}, "ground_state": {"method": "r²SCAN", "program": "dft", "energy_above_hull_meV_per_atom": 50, "magnetic_order": "none"}, "notes_on_the_results": {"notes": ["The free electrons' plasma energy is 6.78 eV (7.2 at 46° from c, 7.0 along b and 6.1 at 39° from a). The plasmon is given for light polarised in the direction in which the crystal conducts best. That polarisation's ε₁ first rises through zero at 11.18 eV, but with an ε₂ of 2.5 that is too damped to count as a plasmon. With such a loss a zero counts only if its width is under a fifth of its energy, and this one's width is more than that energy. That polarisation has no plasmon up to 24 eV.", "Up to 8 eV, the mean ε₂ of the transitions between bands has a local peak of 18 at 2.0 eV. For light polarised in the direction in which the crystal conducts best, the ε₂ of the transitions between bands is already over 1 at 0.3 eV, the lowest energy that is looked at, so no onset is given.", "At 633 nm, by axis, ε is −10 + 14i at 47° from a, −9.7 + 15i along b and 3.1 + 25i at 40° from c. Depending on the polarisation, the reflectance runs from 55 to 66%, a contrast of 11 points.", "The absorption of a small sphere of it in water has no strong, clear peak between 0.5 and 5 eV, but rises to 86 μm² per μm³ by 5 eV. The sphere's plasmon needs ε₁ near −3.5 and a small ε₂.", "From 1.53 eV to 2.02 eV, ε₁ is negative for one polarisation and positive for another. But to count as hyperbolic it has to be larger in size than ε₂ in both, and no such range is 0.05 eV wide. Within that stretch it comes nearest at 1.68 eV, where ε is −17 + 12i at 48° from a and 7.6 + 14i at 41° from c."]}, "run_times": {"this_property": ["r²SCAN single point with independent-particle optics (12 atoms, 384 k-points, 192-point k-mesh for the optics, 160 bands, k·p interpolation between the k-points): 73 s on 16 vCPUs (Intel Xeon)."]}}